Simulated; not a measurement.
{"formula": "Pr3Si2S8I", "space_group": "C2/c", "property": "orbital make-up of the electronic states", "method": {"name": "r²SCAN, with Löwdin's projections of the states", "program": "our DFT code", "known_error": "In our tests on 61 crystals, our DFT code and VASP agreed within 0.05 eV on a centre and 1 point on a share nine times in ten, but another choice of orbitals often changes a share by 10 to 60% of itself, and typically moves a centre by 0.1 eV, or by 0.3 for an early metal's d and 0.7 for a metal's p."}, "notes": ["Our DFT code projects the states on free atoms' orbitals, made orthogonal by Löwdin's method, and our own script averages over energy, so counts and shares are approximate.", "A shell's centre is the mean energy of the middle 80% of its filled states, over all its element's atoms, and its marks are the means around their 10% and 90% points. Its count includes its share of the bonds, so a formally empty shell has one too.", "Energies are from the valence-band top, and states are counted down to −17 eV. A shell may have gaps between its marks, so its centre is a mean and needn't be a level. Weight in a distant band can pull a mark far out, and the centre too.", "The shares of the highest filled and the lowest empty state are means over any states that are degenerate with them. Those within 0.3 eV can differ, since a flatter band nearby can outweigh that state.", "The rest of the states lies in shells that aren't named, such as most elements' outer s, or in no orbital, as between the atoms. Most metals' empty p shells aren't projected on, so their neighbours' counts and shares take in part of that weight.", "The d shell of Pr is wide enough to take in part of the neighbours' states, so its weight in the filled states can be too high.", "These states are calculated without spin–orbit coupling, which would split I 5p.", "The remaining notes are on the crystal's structure and ground state.", "Pr is calculated as trivalent, with its 4f electrons held in the core, so their moment and levels are left out. Its PAW file is pslibrary's, regenerated with an added f projector that was set by agreement with VASP.", "The gap in r²SCAN is usually too narrow, but the 4f levels that are left out, above all Pr's and Tb's, can really lie inside a wide gap, and make the real one narrower still.", "The ground state's values with spin–orbit coupling are our DFT code's without it, plus the changes that VASP finds in r²SCAN, since our DFT code can't add it with our PAW files that hold 4f electrons in the core."], "structure": {"cell": {"a": 16.066, "b": 7.902, "c": 10.925, "beta": 97.8}, "sites": [["Pr", "4e", 0, 0.0963, 0.25], ["Pr", "8f", 0.1981, 0.3778, 0.6818], ["Si", "8f", 0.16, 0.0367, 0.0298], ["S", "8f", 0.0688, 0.1524, 0.5441], ["S", "8f", 0.1455, 0.2435, 0.1471], ["S", "8f", 0.1498, 0.0991, 0.8404], ["S", "8f", 0.2189, 0.4309, 0.4149], ["I", "4e", 0, 0.5129, 0.25]], "relaxed_in": "r²SCAN", "starting_structure": "a measured one from the Crystallography Open Database"}, "values": {"filled_shells": {"Pr 5d": {"electrons_per_atom": 1.7, "centre_eV": null, "lower_mark_eV": null, "upper_mark_eV": -0.7}, "Si 3p": {"electrons_per_atom": 2.2, "centre_eV": null, "lower_mark_eV": null, "upper_mark_eV": -2.7}, "S 3p": {"electrons_per_atom": 4.7, "centre_eV": -2.15, "lower_mark_eV": null, "upper_mark_eV": -0.5}, "I 5p": {"electrons_per_atom": 5.3, "centre_eV": -1.14, "lower_mark_eV": -2.7, "upper_mark_eV": -0.3}}, "shares_within_0.3_eV_of_the_valence_band_top_percent": {"S 3p": 66, "I 5p": 26, "Pr 5d": 5, "the rest": 2}, "shares_within_0.3_eV_of_the_conduction_band_bottom_percent": {"Pr 5d": 67, "S 3p": 7, "Si 3p": 4, "I 5p": 1, "the rest": 20}, "shares_of_the_highest_filled_state_percent": {"S 3p": 69, "I 5p": 26, "Pr 5d": 2, "the rest": 2}, "shares_of_the_lowest_empty_state_percent": {"Pr 5d": 68, "S 3p": 6, "Si 3p": 5, "I 5p": 1, "the rest": 20}}, "ground_state": {"method": "r²SCAN", "program": "our DFT code", "energy_above_hull_meV_per_atom": 0, "magnetic_order_without_4f_moments": "none"}, "notes_on_the_results": {"notes": ["Part of Pr 5d lies far down, among the s bands, which pull its lower mark down to −10.6 eV, and can pull its centre too, which comes out at −2.91 eV, so neither is given as a value.", "Part of Si 3p lies far down, among the s bands, which pull its lower mark down to −12.3 eV, and can pull its centre too, which comes out at −6.74 eV, so neither is given as a value.", "Part of S 3p lies far down, among the s bands, which pull its lower mark down to −4.7 eV, so that isn't given as a value."]}, "run_times": {"this_property": ["Our DFT code, r²SCAN single point with density of states (28 atoms, 48 k-points, 320-point k-mesh for the density of states): 90 s on 16 vCPUs (AMD EPYC)."]}}